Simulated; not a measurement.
{"material": "amorphous Sb₂₈Ge₁₀Se₅₂S₁₀", "nominal_atomic_percent": {"Ge": 10.0, "S": 10.0, "Sb": 28.0, "Se": 52.0}, "how_its_cells_were_made": "A learned potential (a NEP) cooled 6 melts of about 100 atoms (starting temperature 1200 K) at 0.7 K/ps, under 0.3 GPa, and another, PET-MAD, annealed them. VASP, in r²SCAN+rVV10 without spin, then relaxed each glass's atoms and volume at 0 K. The melts were cooled under a load, which was chosen to bring six trial glasses near their measured densities. So fast a quench leaves more disorder than a real glass has, and the composition may really crystallise or unmix.", "cell": "Number 5 of 6. One cell's values scatter about the glass's.", "atoms_in_the_cell": {"Ge": 10, "S": 10, "Sb": 28, "Se": 52}, "structure": {"method": "A learned potential's quench, last relaxed in r²SCAN+rVV10 by our DFT code.", "cubic_cell_side_angstrom": 14.465, "positions_angstrom": {"Ge": [[4.82, 1.28, 9.38], [8.26, 12.04, 4.01], [14.44, 8.61, 4.55], [11.02, 13.46, 3.94], [11.74, 3.33, 8.79], [7.29, 7.93, 10.47], [11.59, 10.5, 12.41], [13.29, 4.34, 1.79], [0.4, 10.73, 11.06], [7.05, 4.99, 3.48]], "S": [[0.44, 12.96, 10.81], [9.68, 9.32, 12.49], [9.13, 4.24, 3.54], [3.24, 1.65, 10.9], [0.34, 11.78, 7.78], [1.31, 10.42, 4.38], [6.49, 5.39, 5.62], [13.47, 4.47, 12.34], [6.2, 12.64, 3.68], [5.51, 1.74, 13.68]], "Sb": [[7.25, 3.0, 0.44], [10.08, 8.73, 0.38], [5.11, 10.21, 9.27], [14.34, 1.51, 4.4], [12.6, 0.09, 8.25], [0.42, 3.91, 10.39], [2.2, 6.24, 12.84], [0.85, 5.11, 5.89], [2.13, 13.5, 8.14], [13.95, 1.86, 14.06], [13.08, 6.76, 13.24], [7.65, 0.57, 11.25], [4.38, 6.32, 1.3], [5.65, 13.73, 6.78], [10.18, 6.21, 10.72], [4.56, 10.62, 2.93], [11.11, 9.5, 5.81], [4.29, 6.33, 4.93], [4.52, 3.43, 12.1], [3.83, 10.28, 13.93], [10.52, 6.32, 3.57], [1.3, 13.34, 13.15], [9.81, 0.07, 14.42], [9.44, 11.86, 9.88], [14.33, 12.13, 3.17], [1.67, 9.79, 7.42], [5.99, 13.1, 0.15], [7.2, 8.42, 6.6]], "Se": [[9.17, 13.66, 5.45], [12.46, 1.69, 10.36], [5.49, 13.43, 9.4], [8.11, 0.96, 1.72], [3.04, 12.07, 1.31], [1.31, 6.77, 3.9], [6.46, 9.92, 11.48], [4.86, 8.82, 5.5], [12.71, 12.38, 5.24], [3.07, 8.53, 1.66], [10.38, 6.9, 6.1], [7.1, 10.84, 7.66], [12.36, 9.98, 0.14], [0.57, 2.69, 1.91], [11.29, 12.69, 11.7], [4.61, 12.5, 12.5], [11.54, 2.03, 6.82], [6.79, 6.98, 2.13], [13.95, 8.35, 6.89], [8.64, 9.67, 4.51], [1.96, 9.28, 10.06], [11.78, 3.14, 0.39], [12.49, 4.65, 3.99], [9.9, 12.11, 2.26], [9.19, 14.37, 9.23], [7.81, 6.1, 11.85], [10.77, 6.24, 14.38], [0.49, 0.96, 7.39], [11.03, 11.33, 7.99], [2.08, 3.17, 4.75], [12.91, 9.48, 10.69], [4.74, 6.86, 13.2], [0.9, 10.76, 13.42], [11.86, 0.82, 2.88], [1.49, 14.1, 3.65], [9.6, 4.24, 9.14], [3.53, 12.37, 6.19], [3.04, 5.87, 7.12], [6.24, 10.44, 0.85], [4.13, 1.47, 7.14], [5.65, 3.32, 2.6], [13.27, 5.15, 8.74], [8.24, 12.73, 13.33], [14.35, 6.32, 0.99], [2.44, 5.63, 10.36], [12.47, 8.92, 3.35], [5.48, 7.57, 8.92], [9.32, 2.02, 12.64], [9.3, 8.21, 9.23], [6.68, 2.64, 9.82], [13.58, 13.8, 0.1], [2.53, 3.84, 13.78]]}}, "density": {"method": "The volume that VASP's r²SCAN+rVV10 gave after the learned potential's quench.", "known_error": "It was about 4% under the measured density in 32 chalcogenide glasses and films.", "g_per_cm3": 4.7}, "thermal_conductivity": {"method": "Calculated by the harmonic theory of Allen and Feldman, in r²SCAN+rVV10 without spin, by our plane-wave PAW DFT code. That relaxed the cell's atoms again at its volume, to 0.003 eV/Å, and found its force constants by perturbation theory, at 300 eV and Γ. They were interpolated to 4×4×4 wavevectors, with the long-ranged forces of the Born charges. A mode's diffusivity sums its couplings to the others by the heat flux, and we gave that sum's delta function a Gaussian's standard deviation of 0.38 meV, which is four spacings of the lower half of the modes. The modes have Bose–Einstein statistics, and the structure is frozen at every temperature. Anharmonicity, the long free paths of sound waves, any electrons' heat and a film's interfaces are left out.", "known_error": "It usually reads low, and it failed its check on changes. For about 35 chalcogenide glasses and films at room temperature, it gave a median of about 0.75 of the measured value, and 0.6 to 1.15 for eight in ten. Most bulk selenides read about 0.7, as did Ge₂Sb₂Te₅, the best-measured film, while one laboratory's films and two Te-rich glasses mostly read high. It followed the changes among bulk Ge–Ga–Se glasses, but among like tellurides it did worse than assuming none. Other temperatures are unchecked, and many such glasses soften or crystallise below 600 K.", "at_300_k_w_per_m_k": 0.16, "along_x_y_and_z_at_300_k_w_per_m_k": [0.175, 0.153, 0.153], "by_temperature_w_per_m_k": {"100 K": 0.142, "150 K": 0.152, "200 K": 0.157, "250 K": 0.159, "300 K": 0.16, "400 K": 0.162, "500 K": 0.162, "600 K": 0.163}}, "dielectric_response": {"method": "Perturbation theory in r²SCAN+rVV10 by our DFT code, on one shifted k-point, with the ions' part from the harmonic modes at Γ. One soft mode can dominate that part in a cell.", "known_error": "These weren't checked against measurements, and defect levels in a quenched cell's gap can inflate them. In 99 chalcogenide cells the electronic constant was a median 6% above that of a method in VASP, and the static one 9%.", "electronic_dielectric_constant": 8.24, "static_dielectric_constant": 17.7, "mean_born_charges_e": {"Ge": 2.56, "S": -1.95, "Sb": 3.04, "Se": -1.75}}, "run_times": ["r²SCAN+rVV10 relaxation, perturbation theory with a field and Allen–Feldman sums in our DFT code (100 atoms): 853 s on 16 vCPUs (AMD EPYC)."]}